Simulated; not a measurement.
{"material": "amorphous SiO₂/largely crystalline HfO₂ with an oxide layer of 75% Gd and 25% Zr", "family": "dipole layers between amorphous silica and largely crystalline hafnia", "design": {"dopant": "Zr", "codopant": "Gd", "share": 75}, "added_cations_1e14_per_cm2": {"Gd": 5.44, "Zr": 1.81}, "method": "Learned potentials made this structure. NEP89 quenched the two films, and PET-MAD relaxed them, and then, with every mass set to 25 u, melted the middle of the stack at 5000 K, held it at 3200 K for 4.5 ps, cooled it to 1400 K in 9 ps and then to 100 K, and relaxed it. r²SCAN in VASP at 420 eV (PAW, Γ point, dipole correction) then relaxed it for up to 12 steps, towards 0.12 eV/Å. Atoms tagged 0 stayed where the potentials put them, and those tagged 2 moved as one body. A threshold shift is the vacuum step of a blank, which is the same stack with a layer of HfO₂, less this stack's. The learned potential is poor for open 4f shells, so it melted Y in place of Gd, and only the DFT relaxation tells the two apart. There Gd is trivalent, with its 4f electrons held in the core, so their levels are left out of the gap. Our DFT code has no PAW file of Eu, Gd or Yb with 4f in the core, so VASP calculated these cells. The undoped ones are our DFT code's.", "check_against_measurements": "This method missed its check: for six elements, differences between mean shifts were 0.32 V off, where 0.25 was allowed and predicting no change gives 0.44. That supports a large change's direction, and not its size. The other quantities are unchecked. Measured with Gd alone, in other stacks: about −0.35 V from a cap of unknown dose, though +0.11 V without the gate's silicon overlayer (Caraveo-Frescas et al., Applied Physics Letters, 2012). No measured shift was compared for Zr.", "limits": "There is no silicon channel, gate metal or fixed charge, and the layer was put at the interface by hand. The potentials have no explicit long-range electrostatics. PET-MAD's energies favour large dipoles more than r²SCAN's do, so it probably exaggerates differences between layers. The slab's free faces can set its gap. The melt's height is fixed by an assumed volume for each oxide, which the added thickness mostly repeats.", "note": "This is one small glass. Its step scatters from glass to glass by 0.6 to 1.2 V, depending on the layer, so only the mean of many is a prediction. A state's shares are of its weight inside VASP's PAW spheres, and another division would give other shares.", "zero_of_the_shifts": "The blank only adds HfO₂ to HfO₂, which should shift nothing, yet its vacuum step lies 0.26 ± 0.05 V from that of the stack with no layer, for an unknown cause. So the zero of these shifts is unsure by about that much, and those from the blank were mostly more negative than the measured ones. This layer's mean shift is negative from the blank and positive from the stack with no layer, so the calculation doesn't show which way it moves a threshold.", "threshold_shift_of_all_cells_V": {"mean": -0.244, "standard_error": 0.07, "cells": 128, "mean_from_the_stack_with_no_layer": 0.021}, "r2SCAN": {"vacuum_step_hafnia_less_silica_eV": -1.171, "slab_gap_eV": 4.096, "highest_filled_state_shares": {"O": 0.94, "Si": 0.0, "Hf": 0.0, "Gd": 0.05, "Zr": 0.0}, "lowest_empty_state_shares": {"O": 0.15, "Si": 0.0, "Hf": 0.85, "Gd": 0.0, "Zr": 0.0}, "threshold_shift_V": -0.437, "largest_force_left_eV_per_angstrom": 0.201, "dopants": {"Gd": {"effective_coordination_number": 4.67, "oxygen_bond_angstrom": 2.251, "share_of_its_oxygens_on_Si": 0.44, "share_of_its_oxygens_on_Hf": 0.48}, "Zr": {"effective_coordination_number": 5.1, "oxygen_bond_angstrom": 2.082, "share_of_its_oxygens_on_Si": 0.18, "share_of_its_oxygens_on_Hf": 0.55}}, "Si_O_Si_bridges": 42, "oxygens_on_one_Si": 12, "O_O_bonds": 0}, "structure_from_the_learned_potentials": {"cell_angstrom": [10.5, 10.5, 29.0], "elements": "O O O Si O Si O Si O O O Si Si O Si O Si O O Si O O O Si Si O O O Si Si O Si O Si O Si O Si O Si O O Si O Si O O O O Si O O O O O O O O O O Si O Si O Si O O O O O Si O Hf Hf O Hf O O O O O O Hf O Hf Hf O Hf O Hf O O O O O Hf Hf Hf O O Hf O Hf O O O O Hf Hf O O O Hf O O O Hf O O Hf O O O Hf O O O O O O Hf O Hf O O O Hf O O Hf O O Hf O Gd O O O O Zr O O Gd O Zr O O O Gd O Gd Gd O Gd O", "tags": "111010011010001111101001000000111001010101100100101101010011110010001110222112122122121111221112111212121121212122121122212221212111212212121221111111111111111111111", "positions_angstrom": [[2.784, 5.727, 9.861], [2.474, 9.728, 9.777], [2.692, 0.888, 11.795], [3.048, 6.274, 8.388], [6.3, 7.84, 10.113], [3.704, 4.766, 5.923], [3.866, 1.414, 7.433], [3.519, 10.328, 10.896], [8.747, 7.466, 10.842], [5.513, 8.206, 5.308], [6.893, 5.849, 11.807], [8.765, 9.824, 6.241], [5.03, 0.634, 8.25], [2.208, 0.648, 5.484], [10.313, 7.882, 11.051], [4.195, 9.243, 11.895], [5.606, 6.953, 8.954], [9.057, 0.981, 15.088], [8.289, 1.416, 9.818], [8.962, 6.721, 6.432], [5.438, 6.827, 15.153], [8.94, 5.704, 7.712], [10.147, 10.12, 5.396], [1.79, 5.266, 11.017], [7.987, 1.631, 8.227], [7.657, 6.452, 5.461], [0.04, 3.918, 8.869], [5.44, 9.821, 7.358], [5.764, 9.775, 5.751], [8.961, 4.293, 8.508], [5.702, 5.383, 9.569], [8.321, 0.003, 16.189], [0.716, 1.255, 9.454], [3.611, 1.467, 5.833], [2.461, 5.691, 5.32], [7.241, 7.434, 11.386], [8.666, 0.412, 7.43], [8.236, 2.248, 11.207], [1.766, 6.825, 7.567], [1.059, 10.106, 9.138], [6.324, 6.992, 7.505], [8.194, 4.664, 9.833], [3.383, 4.532, 13.665], [6.371, 1.542, 8.3], [6.106, 6.777, 5.9], [10.155, 3.008, 13.879], [8.414, 3.063, 7.578], [5.112, 5.533, 5.497], [0.077, 8.996, 9.857], [1.471, 6.856, 5.958], [4.652, 0.407, 9.807], [8.247, 1.489, 12.642], [4.819, 0.511, 5.156], [0.594, 6.384, 10.992], [8.879, 8.308, 6.837], [2.494, 5.267, 12.488], [3.632, 4.993, 7.543], [3.628, 3.132, 5.51], [10.465, 8.466, 12.529], [4.986, 4.613, 13.496], [8.748, 2.218, 14.066], [6.952, 0.824, 16.567], [1.202, 9.896, 5.903], [1.726, 8.403, 5.423], [6.792, 4.738, 10.616], [1.096, 9.805, 7.507], [4.09, 7.516, 8.586], [7.354, 10.024, 5.424], [6.875, 3.227, 11.258], [1.578, 3.634, 10.823], [0.436, 2.792, 10.007], [10.402, 6.494, 5.69], [4.1, 9.504, 23.41], [9.356, 9.499, 23.422], [5.246, 0.75, 23.844], [2.999, 9.458, 19.664], [4.175, 4.104, 19.347], [0.32, 2.498, 22.025], [9.584, 2.436, 18.163], [5.572, 6.002, 22.025], [5.242, 4.253, 23.839], [1.77, 7.761, 20.108], [4.096, 6.0, 23.409], [8.102, 2.499, 21.839], [5.775, 0.638, 18.348], [1.437, 0.75, 22.307], [9.928, 5.872, 18.256], [3.619, 6.658, 16.176], [1.73, 4.394, 20.032], [8.534, 6.044, 19.725], [0.323, 9.5, 22.027], [8.097, 6.002, 21.838], [9.501, 0.691, 19.964], [9.421, 4.174, 20.008], [1.698, 2.369, 18.284], [1.432, 7.749, 22.303], [5.887, 4.458, 18.324], [3.041, 2.461, 19.738], [6.954, 9.409, 18.316], [2.806, 0.755, 23.783], [0.366, 0.817, 18.484], [10.499, 7.745, 23.837], [3.001, 6.121, 19.588], [5.242, 7.751, 23.84], [6.947, 4.349, 20.158], [4.285, 7.741, 20.01], [8.06, 0.751, 23.8], [5.793, 7.78, 18.678], [4.097, 2.5, 23.412], [1.667, 0.655, 20.185], [2.845, 5.997, 21.82], [3.311, 8.431, 15.436], [1.433, 4.248, 22.305], [2.851, 9.511, 21.822], [7.918, 9.13, 15.487], [5.577, 9.503, 22.03], [8.222, 2.523, 19.736], [7.108, 6.144, 18.258], [2.802, 4.252, 23.778], [9.354, 2.496, 23.422], [0.317, 5.998, 22.022], [7.023, 7.752, 20.271], [8.057, 7.751, 23.795], [6.688, 4.251, 22.321], [10.499, 4.247, 23.839], [1.741, 9.748, 17.982], [2.85, 2.498, 21.821], [4.193, 0.805, 19.732], [2.803, 7.752, 23.772], [6.934, 0.744, 20.169], [8.336, 9.536, 19.789], [2.189, 6.53, 17.749], [9.351, 5.997, 23.421], [1.73, 0.576, 15.292], [8.056, 4.25, 23.795], [8.106, 9.508, 21.839], [0.322, 4.065, 18.398], [0.003, 0.748, 23.842], [9.474, 7.971, 19.51], [6.692, 0.752, 22.324], [0.078, 7.255, 15.559], [5.576, 2.501, 22.031], [6.687, 7.752, 22.322], [4.43, 9.34, 18.013], [0.315, 7.769, 17.637], [5.79, 4.25, 16.276], [3.055, 3.0, 13.994], [7.041, 8.232, 12.765], [9.43, 10.164, 17.421], [3.225, 10.35, 16.204], [4.673, 0.175, 14.744], [2.765, 5.406, 14.932], [9.059, 7.991, 14.123], [9.763, 2.833, 11.146], [6.589, 5.201, 14.61], [6.631, 2.568, 18.41], [7.445, 3.108, 14.511], [4.341, 1.453, 17.081], [1.552, 1.616, 13.43], [4.614, 6.21, 17.965], [5.524, 2.116, 15.326], [0.198, 5.156, 14.808], [0.579, 4.186, 16.498], [5.069, 8.795, 13.752], [8.47, 5.843, 14.39]]}, "structure_after_r2SCAN": {"cell_angstrom": [10.5, 10.5, 29.0], "elements": "O O O Si O Si O Si O O O Si Si O Si O Si O O Si O O O Si Si O O O Si Si O Si O Si O Si O Si O Si O O Si O Si O O O O Si O O O O O O O O O O Si O Si O Si O O O O O Si O Hf Hf O Hf O O O O O O Hf O Hf Hf O Hf O Hf O O O O O Hf Hf Hf O O Hf O Hf O O O O Hf Hf O O O Hf O O O Hf O O Hf O O O Hf O O O O O O Hf O Hf O O O Hf O O Hf O O Hf O Gd O O O O Zr O O Gd O Zr O O O Gd O Gd Gd O Gd O", "tags": "111010011010001111101001000000111001010101100100101101010011110010001110222112122122121111221112111212121121212122121122212221212111212212121221111111111111111111111", "positions_angstrom": [[2.79, 5.716, 9.856], [2.442, 9.786, 9.833], [2.694, 1.132, 11.704], [3.048, 6.274, 8.388], [6.278, 7.945, 10.071], [3.704, 4.766, 5.923], [3.866, 1.414, 7.433], [3.485, 10.477, 10.897], [8.74, 7.553, 10.693], [5.513, 8.206, 5.308], [6.98, 6.005, 11.805], [8.765, 9.824, 6.241], [5.03, 0.634, 8.25], [2.208, 0.648, 5.484], [10.313, 7.887, 10.907], [4.168, 9.432, 11.913], [5.608, 7.004, 8.948], [9.213, 1.753, 15.065], [8.239, 1.455, 9.843], [8.962, 6.721, 6.432], [5.482, 7.424, 14.875], [8.94, 5.704, 7.712], [10.147, 10.12, 5.396], [1.71, 5.29, 10.937], [7.987, 1.631, 8.227], [7.657, 6.452, 5.461], [0.04, 3.918, 8.869], [5.44, 9.821, 7.358], [5.764, 9.775, 5.751], [8.961, 4.293, 8.508], [5.718, 5.464, 9.609], [8.324, 0.769, 16.03], [0.709, 1.27, 9.384], [3.611, 1.467, 5.833], [2.461, 5.691, 5.32], [7.274, 7.6, 11.308], [8.666, 0.412, 7.43], [8.22, 2.355, 11.194], [1.766, 6.825, 7.567], [1.06, 10.13, 9.112], [6.324, 6.992, 7.505], [8.218, 4.687, 9.847], [3.422, 4.977, 13.596], [6.371, 1.542, 8.3], [6.106, 6.777, 5.9], [10.184, 3.66, 13.609], [8.414, 3.063, 7.578], [5.112, 5.533, 5.497], [0.055, 9.016, 9.745], [1.471, 6.856, 5.958], [4.635, 0.461, 9.797], [8.255, 1.798, 12.72], [4.819, 0.511, 5.156], [0.503, 6.361, 10.807], [8.879, 8.308, 6.837], [2.309, 5.408, 12.448], [3.632, 4.993, 7.543], [3.628, 3.132, 5.51], [10.584, 8.446, 12.371], [5.004, 5.048, 13.322], [8.823, 2.855, 13.941], [6.983, 1.656, 16.314], [1.202, 9.896, 5.903], [1.726, 8.403, 5.423], [6.82, 4.843, 10.638], [1.096, 9.805, 7.507], [4.09, 7.516, 8.586], [7.354, 10.024, 5.424], [6.844, 3.326, 11.244], [1.578, 3.64, 10.818], [0.458, 2.781, 9.968], [10.402, 6.494, 5.69], [4.239, 10.405, 23.075], [9.496, 10.4, 23.087], [5.386, 1.652, 23.509], [3.125, 10.347, 19.378], [4.292, 4.964, 19.028], [0.46, 3.4, 21.69], [9.699, 3.299, 17.86], [5.711, 6.904, 21.69], [5.382, 5.155, 23.504], [1.896, 8.633, 19.756], [4.235, 6.901, 23.074], [8.242, 3.4, 21.504], [5.859, 1.532, 18.071], [1.577, 1.652, 21.972], [10.003, 6.727, 17.948], [3.712, 7.291, 15.957], [1.852, 5.255, 19.744], [8.635, 6.914, 19.404], [0.462, 10.402, 21.692], [8.237, 6.904, 21.503], [9.629, 1.579, 19.672], [9.54, 5.045, 19.673], [1.784, 3.252, 17.972], [1.572, 8.651, 21.968], [6.012, 5.32, 18.031], [3.133, 3.345, 19.411], [7.016, 10.284, 18.023], [2.946, 1.657, 23.448], [0.467, 1.698, 18.191], [10.639, 8.646, 23.502], [3.141, 6.955, 19.318], [5.381, 8.652, 23.505], [7.076, 5.248, 19.846], [4.393, 8.61, 19.719], [8.2, 1.652, 23.465], [5.891, 8.657, 18.4], [4.236, 3.401, 23.077], [1.781, 1.568, 19.866], [2.985, 6.898, 21.485], [3.453, 9.098, 15.365], [1.573, 5.15, 21.97], [2.99, 10.413, 21.487], [7.862, 9.945, 15.242], [5.717, 10.405, 21.695], [8.358, 3.398, 19.419], [7.196, 7.027, 17.955], [2.942, 5.153, 23.443], [9.494, 3.398, 23.087], [0.457, 6.899, 21.687], [7.133, 8.652, 19.953], [8.196, 8.652, 23.46], [6.827, 5.152, 21.986], [10.639, 5.149, 23.504], [1.851, 10.62, 17.736], [2.989, 3.4, 21.486], [4.298, 1.71, 19.45], [2.943, 8.654, 23.437], [7.07, 1.612, 19.85], [8.46, 10.421, 19.44], [2.256, 7.127, 17.498], [9.491, 6.898, 23.086], [1.712, 1.114, 15.071], [8.196, 5.151, 23.46], [8.246, 10.41, 21.504], [0.432, 4.946, 18.056], [0.143, 1.649, 23.507], [9.57, 8.821, 19.24], [6.831, 1.653, 21.989], [0.197, 8.003, 15.335], [5.716, 3.402, 21.696], [6.826, 8.653, 21.987], [4.521, 10.229, 17.778], [0.496, 8.594, 17.414], [5.884, 5.02, 16.025], [3.192, 3.44, 14.008], [7.122, 8.512, 12.613], [9.428, 10.944, 17.279], [3.314, 11.082, 15.997], [4.727, 0.854, 14.537], [2.875, 5.994, 14.747], [9.123, 8.673, 14.0], [9.793, 2.81, 11.098], [6.696, 5.848, 14.303], [6.737, 3.437, 18.146], [7.528, 3.809, 14.234], [4.37, 2.266, 16.808], [1.578, 2.187, 13.233], [4.726, 7.07, 17.709], [5.463, 2.891, 14.959], [0.327, 5.921, 14.394], [0.583, 4.968, 16.147], [5.281, 9.411, 13.71], [8.555, 6.534, 14.259]]}, "run_times": ["melt and quench of 2 cells with the learned potential PET-MAD, 64 runs (165 atoms): 2,067 to 12,737 s each on 4 vCPUs (AMD EPYC, Intel Xeon).", "r²SCAN relaxation in VASP, 128 runs (165 atoms): 1,001 to 4,158 s each on 16 vCPUs (AMD EPYC, Intel Xeon).", "HSE06 single point in VASP, 4 runs (165 atoms): 1,374 to 1,859 s each on 16 vCPUs (AMD EPYC, Intel Xeon)."]}